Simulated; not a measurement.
{"formula": "CaCu3Zn2", "space_group": "Cmcm", "property": "Bader charges", "method": {"name": "r²SCAN, with Bader's analysis of the density", "program": "our DFT code", "known_error": "In our tests on over 100 crystals, our DFT code's and VASP's mean charges of an element differed by 0.01 e in the median, and by about 0.3 e at most, in perchlorates, where our DFT code's match a calculation with all the electrons."}, "notes": ["Sites are numbered by element in the order of the structure's list, and are given only where an element's atoms differ by 0.05 e or more.", "A Bader charge is not an oxidation state: in a salt it's usually smaller, and in an alloy it also counts how the atoms share the space.", "Our own script averages the atoms' charges, and gives any maximum of the density on a bond between two like atoms of a non-metal or metalloid to those atoms.", "Electrons between the atoms, as in an electride, count as an atom's unless the density has a maximum there."], "caution": "The crystal's structure or ground state is in some doubt; see the notes after the results.", "values": {"mean_charges_e": {"Ca": 1.42, "Cu": -0.41, "Zn": -0.1}, "charges_of_unlike_sites_e": {"Cu1": -0.35, "Cu2": -0.44}, "mean_basin_volumes_Å3": {"Ca": 14.8, "Cu": 17.3, "Zn": 16.0}}, "structure": {"cell": {"a": 9.597, "b": 8.265, "c": 4.97}, "sites": [["Ca", "4c", 0, 0.1902, 0.25], ["Cu", "4c", 0, 0.5664, 0.25], ["Cu", "8g", 0.1925, 0.7622, 0.25], ["Zn", "8e", 0.2775, 0, 0]], "relaxed_in": "r²SCAN", "starting_structure": "a calculated one from the Alexandria database"}, "ground_state": {"method": "r²SCAN", "program": "our DFT code", "energy_above_hull_meV_per_atom": 43, "magnetic_order": "none"}, "notes_on_the_results": {"notes": ["The remaining notes are on the crystal's structure and ground state.", "Another structure of this formula, one from Alexandria in space group P6/mmm, lies 43 meV per atom below the crystal."]}, "run_times": {"this_property": ["Our DFT code, r²SCAN single point with Bader charges (12 atoms, 448 k-points): 31 s on 4 vCPUs (AMD EPYC)."]}}